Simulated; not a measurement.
{"material": "amorphous Sr₀.₇Tb₀.₃O₁.₁₅ on 4H-SiC", "family": "amorphous insulators on GaN and silicon carbide", "design": {"channel": "4H-SiC", "host": "Sr", "guest": "Tb", "share": 0.3, "nitrogen": 0}, "what": "one periodic stack of amorphous Sr₀.₇Tb₀.₃O₁.₁₅ and 4H-SiC(0001), with two interfaces", "formula": "Sr28Tb12C120H24O58Si120", "method": "Quenched from the melt with the learned potential PET-MAD, and partly relaxed in r²SCAN (our DFT code) with the channel's inner planes held. The barriers use this stack's line-up, HSE06 edges for the channel, and dielectric-dependent PBE0 edges for the vibrating glass. The channel is two mirrored halves, whose backs are capped with hydrogen and face each other across a gap.", "check_against_measurements": {"summary": "Barriers for holes were compared with 18 photoemission values from three groups, mostly of simple oxides on GaN. A change of insulator within one group's values was 0.63 eV off, against 1.03 eV for predicting no change, but among the metal oxides alone it was hardly better than predicting no change. Barriers for electrons failed the same check (1.6 eV off, no better than no change), and oxynitrides, the interface's own dipole and the other properties are unchecked.", "properties": {"barrier for holes": {"bar": "missed, with an error in a change of 0.63 eV, where 0.5 was allowed and predicting no change gives 1.03", "least_change_taken_as_resolved": "0.65 eV"}}, "failed": {"barrier for electrons": "an error in a change of 1.63 eV, against a bar of 0.50 and 1.60 for predicting no change"}}, "known_limit": "Against 12 measured cases on GaN and SiC, ten of this method's conduction edges were within about 0.8 eV, as often high as low. MgO's was about 3 eV too low, and that of an oxide of Al and Ti 1.5 eV too high. So a change in the barrier for electrons between insulators was no better than predicting none. Where our DFT code holds a lanthanide's 4f shell in the core, it uses pslibrary's PAW files with an added f projector. That projector was set by agreement with VASP, so a repeat in VASP isn't wholly independent.", "caveats": ["The learned potential treated Tb as Y. DFT has Tb with its 4f shell in the core, so the edges leave out any 4f levels.", "By our own rule, a cell is partly crystallised if its cations' strongest Bragg peak is over half a perfect crystal's. Glassy ones have 0.15 to 0.4 of it, and some lie between.", "The hybrid's gaps of these glasses can miss those of real films by about 2 eV either way. Silica's is 9.9 eV against a measured 8.9 (Afanas'ev and Stesmans, 2000), and MgO's barriers on GaN are 2.3 eV for holes and 0.1 for electrons, against a measured 1.2 and 2.8 (Supardan and colleagues, 2019)."], "quench_ps": 13.8, "partly_crystallised": false, "strongest_bragg_peak_of_the_cations": 0.443, "barriers_ev": {"electrons": -1.255, "holes": 2.773}, "r2scan_gap_at_one_k_point_ev": 0.368, "largest_force_left_ev_angstrom": 0.201, "structure_from_learned_potential": {"lattice_angstrom": [[9.228, 5.328, 0.0], [-9.228, 5.328, 0.0], [0.0, 0.0, 48.768]], "sites_fractional": [["Si", 0.9997, 0.4981, 0.5636], ["Si", 0.1704, 0.8305, 0.5641], ["Si", 0.9973, 0.0003, 0.5634], ["Si", 0.1704, 0.3286, 0.5626], ["Si", 0.3283, 0.6582, 0.5605], ["Si", 0.3332, 0.1667, 0.5635], ["Si", 0.5012, 0.5013, 0.5501], ["Si", 0.6534, 0.8294, 0.5643], ["Si", 0.4998, 0.0034, 0.5618], ["Si", 0.6705, 0.3453, 0.5638], ["Si", 0.8337, 0.6725, 0.5638], ["Si", 0.8292, 0.1652, 0.5648], ["C", 0.165, 0.664, 0.5491], ["C", 0.3323, 0.0005, 0.5496], ["C", 0.1667, 0.1637, 0.549], ["C", 0.3316, 0.4965, 0.5469], ["C", 0.4938, 0.8319, 0.5488], ["C", 0.4997, 0.3328, 0.5486], ["C", 0.6668, 0.6707, 0.5488], ["C", 0.826, 0.996, 0.5507], ["C", 0.6672, 0.1728, 0.5502], ["C", 0.8357, 0.5054, 0.5497], ["C", 0.0031, 0.8347, 0.5504], ["C", 0.0007, 0.3302, 0.5505], ["Si", 0.1658, 0.6668, 0.5107], ["Si", 0.332, 0.9995, 0.5109], ["Si", 0.1659, 0.1652, 0.5108], ["Si", 0.3313, 0.4991, 0.5086], ["Si", 0.4993, 0.834, 0.5105], ["Si", 0.4998, 0.3313, 0.5094], ["Si", 0.6687, 0.6695, 0.5095], ["Si", 0.8317, 0.9997, 0.5115], ["Si", 0.6676, 0.1684, 0.5112], ["Si", 0.8346, 0.5011, 0.5111], ["Si", 0.0013, 0.8335, 0.5114], ["Si", 0.9993, 0.3319, 0.5114], ["C", 0.1667, 0.5, 0.4975], ["C", 0.3333, 0.8333, 0.4975], ["C", 0.1667, 1.0, 0.4975], ["C", 0.3333, 0.3333, 0.4975], ["C", 0.5, 0.6667, 0.4975], ["C", 0.5, 0.1667, 0.4975], ["C", 0.6667, 0.5, 0.4975], ["C", 0.8333, 0.8333, 0.4975], ["C", 0.6667, 1.0, 0.4975], ["C", 0.8333, 0.3333, 0.4975], ["C", 0.0, 0.6667, 0.4975], ["C", 0.0, 0.1667, 0.4975], ["Si", 0.1667, 0.5, 0.4587], ["Si", 0.3333, 0.8333, 0.4587], ["Si", 0.1667, 1.0, 0.4587], ["Si", 0.3333, 0.3333, 0.4587], ["Si", 0.5, 0.6667, 0.4587], ["Si", 0.5, 0.1667, 0.4587], ["Si", 0.6667, 0.5, 0.4587], ["Si", 0.8333, 0.8333, 0.4587], ["Si", 0.6667, 1.0, 0.4587], ["Si", 0.8333, 0.3333, 0.4587], ["Si", 0.0, 0.6667, 0.4587], ["Si", 0.0, 0.1667, 0.4587], ["C", 0.1667, 0.6667, 0.4457], ["C", 0.3333, 0.0, 0.4457], ["C", 0.1667, 0.1667, 0.4457], ["C", 0.3333, 0.5, 0.4457], ["C", 0.5, 0.8333, 0.4457], ["C", 0.5, 0.3333, 0.4457], ["C", 0.6667, 0.6667, 0.4457], ["C", 0.8333, 0.0, 0.4457], ["C", 0.6667, 0.1667, 0.4457], ["C", 0.8333, 0.5, 0.4457], ["C", 0.0, 0.8333, 0.4457], ["C", 0.0, 0.3333, 0.4457], ["Si", 0.1667, 0.6667, 0.407], ["Si", 0.3333, 0.0, 0.407], ["Si", 0.1667, 0.1667, 0.407], ["Si", 0.3333, 0.5, 0.407], ["Si", 0.5, 0.8333, 0.407], ["Si", 0.5, 0.3333, 0.407], ["Si", 0.6667, 0.6667, 0.407], ["Si", 0.8333, 0.0, 0.407], ["Si", 0.6667, 0.1667, 0.407], ["Si", 0.8333, 0.5, 0.407], ["Si", 0.0, 0.8333, 0.407], ["Si", 0.0, 0.3333, 0.407], ["C", 1.0, 0.5, 0.3942], ["C", 0.1667, 0.8333, 0.3942], ["C", 0.0, 0.0, 0.3942], ["C", 0.1667, 0.3333, 0.3942], ["C", 0.3333, 0.6667, 0.3942], ["C", 0.3333, 0.1667, 0.3942], ["C", 0.5, 0.5, 0.3942], ["C", 0.6667, 0.8333, 0.3942], ["C", 0.5, 1.0, 0.3942], ["C", 0.6667, 0.3333, 0.3942], ["C", 0.8333, 0.6667, 0.3942], ["C", 0.8333, 0.1667, 0.3942], ["Si", 1.0, 0.5, 0.3554], ["Si", 0.1667, 0.8333, 0.3554], ["Si", 0.0, 0.0, 0.3554], ["Si", 0.1667, 0.3333, 0.3554], ["Si", 0.3333, 0.6667, 0.3554], ["Si", 0.3333, 0.1667, 0.3554], ["Si", 0.5, 0.5, 0.3554], ["Si", 0.6667, 0.8333, 0.3554], ["Si", 0.5, 1.0, 0.3554], ["Si", 0.6667, 0.3333, 0.3554], ["Si", 0.8333, 0.6667, 0.3554], ["Si", 0.8333, 0.1667, 0.3554], ["C", 0.1667, 0.6667, 0.3425], ["C", 0.3333, 0.0, 0.3425], ["C", 0.1667, 0.1667, 0.3425], ["C", 0.3333, 0.5, 0.3425], ["C", 0.5, 0.8333, 0.3425], ["C", 0.5, 0.3333, 0.3425], ["C", 0.6667, 0.6667, 0.3425], ["C", 0.8333, 0.0, 0.3425], ["C", 0.6667, 0.1667, 0.3425], ["C", 0.8333, 0.5, 0.3425], ["C", 0.0, 0.8333, 0.3425], ["C", 0.0, 0.3333, 0.3425], ["H", 0.1667, 0.6667, 0.3205], ["H", 0.3333, 0.0, 0.3205], ["H", 0.1667, 0.1667, 0.3205], ["H", 0.3333, 0.5, 0.3205], ["H", 0.5, 0.8333, 0.3205], ["H", 0.5, 0.3333, 0.3205], ["H", 0.6667, 0.6667, 0.3205], ["H", 0.8333, 0.0, 0.3205], ["H", 0.6667, 0.1667, 0.3205], ["H", 0.8333, 0.5, 0.3205], ["H", 0.0, 0.8333, 0.3205], ["H", 0.0, 0.3333, 0.3205], ["Si", 0.0056, 0.5046, 0.9989], ["Si", 0.1724, 0.8384, 0.9973], ["Si", 0.0066, 0.0108, 0.9978], ["Si", 0.1693, 0.3419, 0.9998], ["Si", 0.3431, 0.6702, 0.0005], ["Si", 0.3321, 0.1716, 0.0016], ["Si", 0.4991, 0.4964, 0.9996], ["Si", 0.6739, 0.8368, 0.0001], ["Si", 0.5076, 0.0004, 0.0019], ["Si", 0.656, 0.3231, 0.9995], ["Si", 0.8315, 0.6622, 0.9968], ["Si", 0.8373, 0.1744, 0.9997], ["C", 0.1729, 0.6725, 0.0118], ["C", 0.3367, 0.0027, 0.0124], ["C", 0.1664, 0.1718, 0.0135], ["C", 0.3369, 0.5026, 0.0136], ["C", 0.5067, 0.8346, 0.014], ["C", 0.4992, 0.3339, 0.0141], ["C", 0.6686, 0.6662, 0.0119], ["C", 0.8385, 0.0053, 0.0122], ["C", 0.6694, 0.1675, 0.0142], ["C", 0.8314, 0.4968, 0.0111], ["C", 0.0017, 0.8357, 0.0099], ["C", 0.0027, 0.3386, 0.0131], ["Si", 0.1676, 0.6679, 0.0509], ["Si", 0.3334, 0.9999, 0.0513], ["Si", 0.1659, 0.1674, 0.0516], ["Si", 0.3339, 0.5002, 0.0517], ["Si", 0.5013, 0.8332, 0.0521], ["Si", 0.5001, 0.3337, 0.052], ["Si", 0.6672, 0.6664, 0.0509], ["Si", 0.8346, 0.001, 0.0511], ["Si", 0.6675, 0.1672, 0.052], ["Si", 0.8328, 0.4994, 0.0505], ["Si", 0.0001, 0.8336, 0.0501], ["Si", 0.0003, 0.3343, 0.0514], ["C", 0.1667, 0.5, 0.0644], ["C", 0.3333, 0.8333, 0.0644], ["C", 0.1667, 1.0, 0.0644], ["C", 0.3333, 0.3333, 0.0644], ["C", 0.5, 0.6667, 0.0644], ["C", 0.5, 0.1667, 0.0644], ["C", 0.6667, 0.5, 0.0644], ["C", 0.8333, 0.8333, 0.0644], ["C", 0.6667, 1.0, 0.0644], ["C", 0.8333, 0.3333, 0.0644], ["C", 0.0, 0.6667, 0.0644], ["C", 0.0, 0.1667, 0.0644], ["Si", 0.1667, 0.5, 0.1033], ["Si", 0.3333, 0.8333, 0.1033], ["Si", 0.1667, 1.0, 0.1033], ["Si", 0.3333, 0.3333, 0.1033], ["Si", 0.5, 0.6667, 0.1033], ["Si", 0.5, 0.1667, 0.1033], ["Si", 0.6667, 0.5, 0.1033], ["Si", 0.8333, 0.8333, 0.1033], ["Si", 0.6667, 1.0, 0.1033], ["Si", 0.8333, 0.3333, 0.1033], ["Si", 0.0, 0.6667, 0.1033], ["Si", 0.0, 0.1667, 0.1033], ["C", 0.1667, 0.6667, 0.1162], ["C", 0.3333, 0.0, 0.1162], ["C", 0.1667, 0.1667, 0.1162], ["C", 0.3333, 0.5, 0.1162], ["C", 0.5, 0.8333, 0.1162], ["C", 0.5, 0.3333, 0.1162], ["C", 0.6667, 0.6667, 0.1162], ["C", 0.8333, 0.0, 0.1162], ["C", 0.6667, 0.1667, 0.1162], ["C", 0.8333, 0.5, 0.1162], ["C", 0.0, 0.8333, 0.1162], ["C", 0.0, 0.3333, 0.1162], ["Si", 0.1667, 0.6667, 0.1549], ["Si", 0.3333, 0.0, 0.1549], ["Si", 0.1667, 0.1667, 0.1549], ["Si", 0.3333, 0.5, 0.1549], ["Si", 0.5, 0.8333, 0.1549], ["Si", 0.5, 0.3333, 0.1549], ["Si", 0.6667, 0.6667, 0.1549], ["Si", 0.8333, 0.0, 0.1549], ["Si", 0.6667, 0.1667, 0.1549], ["Si", 0.8333, 0.5, 0.1549], ["Si", 0.0, 0.8333, 0.1549], ["Si", 0.0, 0.3333, 0.1549], ["C", 1.0, 0.5, 0.1677], ["C", 0.1667, 0.8333, 0.1677], ["C", 0.0, 0.0, 0.1677], ["C", 0.1667, 0.3333, 0.1677], ["C", 0.3333, 0.6667, 0.1677], ["C", 0.3333, 0.1667, 0.1677], ["C", 0.5, 0.5, 0.1677], ["C", 0.6667, 0.8333, 0.1677], ["C", 0.5, 1.0, 0.1677], ["C", 0.6667, 0.3333, 0.1677], ["C", 0.8333, 0.6667, 0.1677], ["C", 0.8333, 0.1667, 0.1677], ["Si", 1.0, 0.5, 0.2065], ["Si", 0.1667, 0.8333, 0.2065], ["Si", 0.0, 0.0, 0.2065], ["Si", 0.1667, 0.3333, 0.2065], ["Si", 0.3333, 0.6667, 0.2065], ["Si", 0.3333, 0.1667, 0.2065], ["Si", 0.5, 0.5, 0.2065], ["Si", 0.6667, 0.8333, 0.2065], ["Si", 0.5, 1.0, 0.2065], ["Si", 0.6667, 0.3333, 0.2065], ["Si", 0.8333, 0.6667, 0.2065], ["Si", 0.8333, 0.1667, 0.2065], ["C", 0.1667, 0.6667, 0.2195], ["C", 0.3333, 0.0, 0.2195], ["C", 0.1667, 0.1667, 0.2195], ["C", 0.3333, 0.5, 0.2195], ["C", 0.5, 0.8333, 0.2195], ["C", 0.5, 0.3333, 0.2195], ["C", 0.6667, 0.6667, 0.2195], ["C", 0.8333, 0.0, 0.2195], ["C", 0.6667, 0.1667, 0.2195], ["C", 0.8333, 0.5, 0.2195], ["C", 0.0, 0.8333, 0.2195], ["C", 0.0, 0.3333, 0.2195], ["H", 0.1667, 0.6667, 0.2414], ["H", 0.3333, 0.0, 0.2414], ["H", 0.1667, 0.1667, 0.2414], ["H", 0.3333, 0.5, 0.2414], ["H", 0.5, 0.8333, 0.2414], ["H", 0.5, 0.3333, 0.2414], ["H", 0.6667, 0.6667, 0.2414], ["H", 0.8333, 0.0, 0.2414], ["H", 0.6667, 0.1667, 0.2414], ["H", 0.8333, 0.5, 0.2414], ["H", 0.0, 0.8333, 0.2414], ["H", 0.0, 0.3333, 0.2414], ["O", 0.6311, 0.0051, 0.8548], ["Tb", 0.2016, 0.2303, 0.9377], ["Sr", 0.2108, 0.4621, 0.8659], ["O", 0.3177, 0.5412, 0.775], ["O", 0.3768, 0.1062, 0.6596], ["O", 0.6924, 0.0862, 0.6643], ["O", 0.8053, 0.3369, 0.7207], ["Tb", 0.9342, 0.5576, 0.6944], ["O", 0.469, 0.6489, 0.7157], ["Sr", 0.8996, 0.5891, 0.628], ["Sr", 0.1665, 0.0052, 0.6259], ["Sr", 0.3578, 0.0806, 0.7558], ["O", 0.4553, 0.9328, 0.9128], ["O", 0.3689, 0.6772, 0.9673], ["Sr", 0.9277, 0.2226, 0.6945], ["Tb", 0.588, 0.8907, 0.6891], ["O", 0.0293, 0.1029, 0.6609], ["O", 0.5618, 0.8891, 0.7787], ["Sr", 0.128, 0.3045, 0.7979], ["O", 0.3079, 0.2573, 0.7725], ["O", 0.8223, 0.6509, 0.9633], ["Sr", 0.9016, 0.8442, 0.9343], ["Sr", 0.2722, 0.2423, 0.6783], ["O", 0.3716, 0.7082, 0.846], ["Sr", 0.9744, 0.7822, 0.797], ["O", 0.6989, 0.7869, 0.6695], ["O", 0.0226, 0.7645, 0.668], ["Tb", 0.5068, 0.8129, 0.8818], ["O", 0.0188, 0.5162, 0.9659], ["Sr", 0.2653, 0.8836, 0.6855], ["O", 0.4919, 0.4844, 0.9664], ["O", 0.7538, 0.2021, 0.9094], ["O", 0.4994, 0.0012, 0.5952], ["Tb", 0.5206, 0.6534, 0.9409], ["O", 0.8189, 0.6892, 0.596], ["O", 0.6151, 0.807, 0.5969], ["Sr", 0.8764, 0.1251, 0.8785], ["O", 0.21, 0.8582, 0.7818], ["O", 0.9997, 0.4946, 0.5964], ["O", 0.6832, 0.8417, 0.9662], ["O", 0.3188, 0.1732, 0.9686], ["O", 0.3367, 0.3871, 0.8358], ["Sr", 0.5956, 0.1871, 0.6275], ["O", 0.3815, 0.7746, 0.6616], ["O", 0.6187, 0.287, 0.9672], ["O", 0.0326, 0.4553, 0.6669], ["O", 0.3416, 0.1547, 0.91], ["Tb", 0.3436, 0.4211, 0.7411], ["Tb", 0.6829, 0.0219, 0.9388], ["Sr", 0.8034, 0.9554, 0.628], ["Sr", 0.4536, 0.4528, 0.6123], ["O", 0.8193, 0.1619, 0.5982], ["O", 0.4882, 0.362, 0.7172], ["Sr", 0.7627, 0.1774, 0.8166], ["Tb", 0.698, 0.0968, 0.7525], ["Tb", 0.6044, 0.5646, 0.6859], ["Sr", 0.5907, 0.2242, 0.6917], ["Tb", 0.3874, 0.8038, 0.6172], ["Sr", 0.2069, 0.6628, 0.9357], ["Sr", 0.545, 0.1481, 0.882], ["Tb", 0.3833, 0.0494, 0.9444], ["O", 0.7945, 0.6521, 0.718], ["O", 0.0198, 0.0341, 0.964], ["O", 0.4226, 0.1305, 0.8402], ["O", 0.19, 0.8249, 0.5978], ["O", 0.5177, 0.9919, 0.9687], ["O", 0.7159, 0.6267, 0.787], ["Sr", 0.4036, 0.9175, 0.8181], ["O", 0.8336, 0.1843, 0.9666], ["O", 0.1605, 0.6586, 0.7114], ["O", 0.7663, 0.9827, 0.7208], ["O", 0.1743, 0.3578, 0.9669], ["O", 0.3541, 0.1835, 0.5964], ["O", 0.7178, 0.4599, 0.6664], ["Sr", 0.8122, 0.4011, 0.94], ["O", 0.3955, 0.4761, 0.6593], ["O", 0.4756, 0.9899, 0.7206], ["O", 0.1127, 0.2288, 0.8979], ["Sr", 0.4861, 0.3221, 0.8096], ["O", 0.1825, 0.3547, 0.7102], ["Tb", 0.2568, 0.5567, 0.6845], ["Sr", 0.9221, 0.891, 0.6923], ["Sr", 0.2386, 0.1569, 0.8651], ["O", 0.3223, 0.6249, 0.5932], ["O", 0.9984, 0.0116, 0.5962], ["Sr", 0.4867, 0.6416, 0.811], ["O", 0.3691, 0.6086, 0.9073], ["O", 0.2058, 0.3389, 0.5948], ["O", 0.6964, 0.851, 0.9107], ["O", 0.9877, 0.2848, 0.8407], ["O", 0.1901, 0.8519, 0.9632], ["O", 0.5981, 0.2104, 0.778], ["Sr", 0.7036, 0.4451, 0.7508], ["Sr", 0.6751, 0.7679, 0.75], ["O", 0.885, 0.173, 0.7777], ["Sr", 0.3167, 0.7408, 0.7519], ["Sr", 0.0306, 0.326, 0.6244], ["O", 0.6643, 0.3741, 0.5962]]}, "structure_after_r2scan": {"lattice_angstrom": [[9.228, 5.328, 0.0], [-9.228, 5.328, 0.0], [0.0, 0.0, 48.768]], "sites_fractional": [["Si", 0.0007, 0.4988, 0.5637], ["Si", 0.1642, 0.8308, 0.5625], ["Si", 0.9946, 0.0027, 0.5626], ["Si", 0.1739, 0.3309, 0.5628], ["Si", 0.3311, 0.6643, 0.5608], ["Si", 0.3338, 0.1641, 0.5634], ["Si", 0.5012, 0.4986, 0.5514], ["Si", 0.6555, 0.8243, 0.5627], ["Si", 0.4969, 0.9963, 0.5619], ["Si", 0.6707, 0.3431, 0.5631], ["Si", 0.8338, 0.6713, 0.5632], ["Si", 0.8256, 0.1622, 0.5643], ["C", 0.1648, 0.6646, 0.5492], ["C", 0.3315, 0.9977, 0.5495], ["C", 0.1676, 0.1644, 0.5494], ["C", 0.3336, 0.4996, 0.5479], ["C", 0.4963, 0.8311, 0.5484], ["C", 0.4991, 0.3306, 0.5487], ["C", 0.6673, 0.6664, 0.548], ["C", 0.8246, 0.9954, 0.5499], ["C", 0.6636, 0.1689, 0.5505], ["C", 0.8368, 0.5042, 0.5497], ["C", 1.0, 0.8361, 0.5499], ["C", 0.0005, 0.3296, 0.5512], ["Si", 0.166, 0.6668, 0.5106], ["Si", 0.3322, 0.9992, 0.5108], ["Si", 0.1662, 0.1654, 0.5108], ["Si", 0.3322, 0.5, 0.5089], ["Si", 0.4995, 0.8338, 0.5102], ["Si", 0.4997, 0.3314, 0.5094], ["Si", 0.6682, 0.6679, 0.5091], ["Si", 0.8312, 0.9995, 0.5111], ["Si", 0.6667, 0.1674, 0.5112], ["Si", 0.8349, 0.501, 0.511], ["Si", 0.0006, 0.8339, 0.511], ["Si", 0.9995, 0.3317, 0.5116], ["C", 0.1667, 0.5, 0.4975], ["C", 0.3333, 0.8333, 0.4975], ["C", 0.1667, 1.0, 0.4975], ["C", 0.3333, 0.3333, 0.4975], ["C", 0.5, 0.6667, 0.4975], ["C", 0.5, 0.1667, 0.4975], ["C", 0.6667, 0.5, 0.4975], ["C", 0.8333, 0.8333, 0.4975], ["C", 0.6667, 1.0, 0.4975], ["C", 0.8333, 0.3333, 0.4975], ["C", 0.0, 0.6667, 0.4975], ["C", 0.0, 0.1667, 0.4975], ["Si", 0.1667, 0.5, 0.4587], ["Si", 0.3333, 0.8333, 0.4587], ["Si", 0.1667, 1.0, 0.4587], ["Si", 0.3333, 0.3333, 0.4587], ["Si", 0.5, 0.6667, 0.4587], ["Si", 0.5, 0.1667, 0.4587], ["Si", 0.6667, 0.5, 0.4587], ["Si", 0.8333, 0.8333, 0.4587], ["Si", 0.6667, 1.0, 0.4587], ["Si", 0.8333, 0.3333, 0.4587], ["Si", 0.0, 0.6667, 0.4587], ["Si", 0.0, 0.1667, 0.4587], ["C", 0.1667, 0.6667, 0.4457], ["C", 0.3333, 0.0, 0.4457], ["C", 0.1667, 0.1667, 0.4457], ["C", 0.3333, 0.5, 0.4457], ["C", 0.5, 0.8333, 0.4457], ["C", 0.5, 0.3333, 0.4457], ["C", 0.6667, 0.6667, 0.4457], ["C", 0.8333, 0.0, 0.4457], ["C", 0.6667, 0.1667, 0.4457], ["C", 0.8333, 0.5, 0.4457], ["C", 0.0, 0.8333, 0.4457], ["C", 0.0, 0.3333, 0.4457], ["Si", 0.1667, 0.6667, 0.407], ["Si", 0.3333, 0.0, 0.407], ["Si", 0.1667, 0.1667, 0.407], ["Si", 0.3333, 0.5, 0.407], ["Si", 0.5, 0.8333, 0.407], ["Si", 0.5, 0.3333, 0.407], ["Si", 0.6667, 0.6667, 0.407], ["Si", 0.8333, 0.0, 0.407], ["Si", 0.6667, 0.1667, 0.407], ["Si", 0.8333, 0.5, 0.407], ["Si", 0.0, 0.8333, 0.407], ["Si", 0.0, 0.3333, 0.407], ["C", 1.0, 0.5, 0.3942], ["C", 0.1667, 0.8333, 0.3942], ["C", 0.0, 0.0, 0.3942], ["C", 0.1667, 0.3333, 0.3942], ["C", 0.3333, 0.6667, 0.3942], ["C", 0.3333, 0.1667, 0.3942], ["C", 0.5, 0.5, 0.3942], ["C", 0.6667, 0.8333, 0.3942], ["C", 0.5, 1.0, 0.3942], ["C", 0.6667, 0.3333, 0.3942], ["C", 0.8333, 0.6667, 0.3942], ["C", 0.8333, 0.1667, 0.3942], ["Si", 1.0, 0.5, 0.3554], ["Si", 0.1667, 0.8333, 0.3554], ["Si", 0.0, 0.0, 0.3554], ["Si", 0.1667, 0.3333, 0.3554], ["Si", 0.3333, 0.6667, 0.3554], ["Si", 0.3333, 0.1667, 0.3554], ["Si", 0.5, 0.5, 0.3554], ["Si", 0.6667, 0.8333, 0.3554], ["Si", 0.5, 1.0, 0.3554], ["Si", 0.6667, 0.3333, 0.3554], ["Si", 0.8333, 0.6667, 0.3554], ["Si", 0.8333, 0.1667, 0.3554], ["C", 0.1667, 0.6667, 0.3425], ["C", 0.3333, 0.0, 0.3425], ["C", 0.1667, 0.1667, 0.3425], ["C", 0.3333, 0.5, 0.3425], ["C", 0.5, 0.8333, 0.3425], ["C", 0.5, 0.3333, 0.3425], ["C", 0.6667, 0.6667, 0.3425], ["C", 0.8333, 0.0, 0.3425], ["C", 0.6667, 0.1667, 0.3425], ["C", 0.8333, 0.5, 0.3425], ["C", 0.0, 0.8333, 0.3425], ["C", 0.0, 0.3333, 0.3425], ["H", 0.1667, 0.6667, 0.3205], ["H", 0.3333, 0.0, 0.3205], ["H", 0.1667, 0.1667, 0.3205], ["H", 0.3333, 0.5, 0.3205], ["H", 0.5, 0.8333, 0.3205], ["H", 0.5, 0.3333, 0.3205], ["H", 0.6667, 0.6667, 0.3205], ["H", 0.8333, 0.0, 0.3205], ["H", 0.6667, 0.1667, 0.3205], ["H", 0.8333, 0.5, 0.3205], ["H", 0.0, 0.8333, 0.3205], ["H", 0.0, 0.3333, 0.3205], ["Si", 0.0046, 0.5033, 0.999], ["Si", 0.171, 0.8393, 0.9977], ["Si", 0.0029, 0.0074, 0.9989], ["Si", 0.168, 0.3407, 0.0002], ["Si", 0.3393, 0.6679, 0.0011], ["Si", 0.3291, 0.1719, 0.0023], ["Si", 0.4989, 0.496, 0.0002], ["Si", 0.671, 0.8335, 0.0003], ["Si", 0.5055, 0.9972, 0.0022], ["Si", 0.6513, 0.3187, 1.0], ["Si", 0.8301, 0.6583, 0.9974], ["Si", 0.8355, 0.1724, 0.9999], ["C", 0.1708, 0.672, 0.0118], ["C", 0.3362, 0.0032, 0.0122], ["C", 0.1634, 0.1701, 0.0137], ["C", 0.3356, 0.5012, 0.0136], ["C", 0.5044, 0.8319, 0.014], ["C", 0.4974, 0.3329, 0.0143], ["C", 0.6683, 0.6651, 0.012], ["C", 0.8353, 0.0029, 0.0121], ["C", 0.6675, 0.1648, 0.0141], ["C", 0.8291, 0.4929, 0.0109], ["C", 0.9996, 0.8335, 0.01], ["C", 0.0012, 0.337, 0.013], ["Si", 0.1673, 0.6678, 0.0511], ["Si", 0.3336, 0.0002, 0.0514], ["Si", 0.1654, 0.1673, 0.0519], ["Si", 0.3337, 0.5, 0.0518], ["Si", 0.5011, 0.8328, 0.0522], ["Si", 0.4998, 0.3336, 0.0522], ["Si", 0.6671, 0.6662, 0.0511], ["Si", 0.8339, 0.0006, 0.0512], ["Si", 0.6673, 0.1667, 0.0521], ["Si", 0.8321, 0.4982, 0.0506], ["Si", 0.9997, 0.8331, 0.0504], ["Si", 1.0, 0.3339, 0.0515], ["C", 0.1667, 0.5, 0.0644], ["C", 0.3333, 0.8333, 0.0644], ["C", 0.1667, 1.0, 0.0644], ["C", 0.3333, 0.3333, 0.0644], ["C", 0.5, 0.6667, 0.0644], ["C", 0.5, 0.1667, 0.0644], ["C", 0.6667, 0.5, 0.0644], ["C", 0.8333, 0.8333, 0.0644], ["C", 0.6667, 1.0, 0.0644], ["C", 0.8333, 0.3333, 0.0644], ["C", 0.0, 0.6667, 0.0644], ["C", 0.0, 0.1667, 0.0644], ["Si", 0.1667, 0.5, 0.1033], ["Si", 0.3333, 0.8333, 0.1033], ["Si", 0.1667, 1.0, 0.1033], ["Si", 0.3333, 0.3333, 0.1033], ["Si", 0.5, 0.6667, 0.1033], ["Si", 0.5, 0.1667, 0.1033], ["Si", 0.6667, 0.5, 0.1033], ["Si", 0.8333, 0.8333, 0.1033], ["Si", 0.6667, 1.0, 0.1033], ["Si", 0.8333, 0.3333, 0.1033], ["Si", 0.0, 0.6667, 0.1033], ["Si", 0.0, 0.1667, 0.1033], ["C", 0.1667, 0.6667, 0.1162], ["C", 0.3333, 0.0, 0.1162], ["C", 0.1667, 0.1667, 0.1162], ["C", 0.3333, 0.5, 0.1162], ["C", 0.5, 0.8333, 0.1162], ["C", 0.5, 0.3333, 0.1162], ["C", 0.6667, 0.6667, 0.1162], ["C", 0.8333, 0.0, 0.1162], ["C", 0.6667, 0.1667, 0.1162], ["C", 0.8333, 0.5, 0.1162], ["C", 0.0, 0.8333, 0.1162], ["C", 0.0, 0.3333, 0.1162], ["Si", 0.1667, 0.6667, 0.1549], ["Si", 0.3333, 0.0, 0.1549], ["Si", 0.1667, 0.1667, 0.1549], ["Si", 0.3333, 0.5, 0.1549], ["Si", 0.5, 0.8333, 0.1549], ["Si", 0.5, 0.3333, 0.1549], ["Si", 0.6667, 0.6667, 0.1549], ["Si", 0.8333, 0.0, 0.1549], ["Si", 0.6667, 0.1667, 0.1549], ["Si", 0.8333, 0.5, 0.1549], ["Si", 0.0, 0.8333, 0.1549], ["Si", 0.0, 0.3333, 0.1549], ["C", 1.0, 0.5, 0.1677], ["C", 0.1667, 0.8333, 0.1677], ["C", 0.0, 0.0, 0.1677], ["C", 0.1667, 0.3333, 0.1677], ["C", 0.3333, 0.6667, 0.1677], ["C", 0.3333, 0.1667, 0.1677], ["C", 0.5, 0.5, 0.1677], ["C", 0.6667, 0.8333, 0.1677], ["C", 0.5, 1.0, 0.1677], ["C", 0.6667, 0.3333, 0.1677], ["C", 0.8333, 0.6667, 0.1677], ["C", 0.8333, 0.1667, 0.1677], ["Si", 1.0, 0.5, 0.2065], ["Si", 0.1667, 0.8333, 0.2065], ["Si", 0.0, 0.0, 0.2065], ["Si", 0.1667, 0.3333, 0.2065], ["Si", 0.3333, 0.6667, 0.2065], ["Si", 0.3333, 0.1667, 0.2065], ["Si", 0.5, 0.5, 0.2065], ["Si", 0.6667, 0.8333, 0.2065], ["Si", 0.5, 1.0, 0.2065], ["Si", 0.6667, 0.3333, 0.2065], ["Si", 0.8333, 0.6667, 0.2065], ["Si", 0.8333, 0.1667, 0.2065], ["C", 0.1667, 0.6667, 0.2195], ["C", 0.3333, 0.0, 0.2195], ["C", 0.1667, 0.1667, 0.2195], ["C", 0.3333, 0.5, 0.2195], ["C", 0.5, 0.8333, 0.2195], ["C", 0.5, 0.3333, 0.2195], ["C", 0.6667, 0.6667, 0.2195], ["C", 0.8333, 0.0, 0.2195], ["C", 0.6667, 0.1667, 0.2195], ["C", 0.8333, 0.5, 0.2195], ["C", 0.0, 0.8333, 0.2195], ["C", 0.0, 0.3333, 0.2195], ["H", 0.1667, 0.6667, 0.2414], ["H", 0.3333, 0.0, 0.2414], ["H", 0.1667, 0.1667, 0.2414], ["H", 0.3333, 0.5, 0.2414], ["H", 0.5, 0.8333, 0.2414], ["H", 0.5, 0.3333, 0.2414], ["H", 0.6667, 0.6667, 0.2414], ["H", 0.8333, 0.0, 0.2414], ["H", 0.6667, 0.1667, 0.2414], ["H", 0.8333, 0.5, 0.2414], ["H", 0.0, 0.8333, 0.2414], ["H", 0.0, 0.3333, 0.2414], ["O", 0.6142, 0.9939, 0.8532], ["Tb", 0.1796, 0.2153, 0.9393], ["Sr", 0.1918, 0.4514, 0.867], ["O", 0.298, 0.5038, 0.7751], ["O", 0.3464, 0.0478, 0.6582], ["O", 0.6692, 0.0423, 0.6646], ["O", 0.7711, 0.2769, 0.7215], ["Tb", 0.9091, 0.5083, 0.6947], ["O", 0.4431, 0.5983, 0.7161], ["Sr", 0.8665, 0.558, 0.6266], ["Sr", 0.149, 0.0043, 0.6232], ["Sr", 0.3388, 0.0452, 0.755], ["O", 0.4435, 0.9263, 0.9121], ["O", 0.3616, 0.6746, 0.9676], ["Sr", 0.9036, 0.1738, 0.6936], ["Tb", 0.5602, 0.8458, 0.6882], ["O", 0.0079, 0.0576, 0.6621], ["O", 0.5379, 0.8456, 0.778], ["Sr", 0.1053, 0.2808, 0.7993], ["O", 0.2691, 0.2071, 0.7729], ["O", 0.8217, 0.6413, 0.9637], ["Sr", 0.8803, 0.8349, 0.9374], ["Sr", 0.2527, 0.2009, 0.6769], ["O", 0.3488, 0.6935, 0.8454], ["Sr", 0.9364, 0.7142, 0.772], ["O", 0.6667, 0.7346, 0.668], ["O", 0.9916, 0.7089, 0.6697], ["Tb", 0.4907, 0.8029, 0.8823], ["O", 0.0189, 0.5171, 0.9658], ["Sr", 0.2318, 0.8371, 0.6874], ["O", 0.4951, 0.4847, 0.9668], ["O", 0.7409, 0.2, 0.9089], ["O", 0.4877, 0.9768, 0.5956], ["Tb", 0.5029, 0.6433, 0.9416], ["O", 0.823, 0.6881, 0.5957], ["O", 0.6217, 0.7858, 0.595], ["Sr", 0.8555, 0.1137, 0.8787], ["O", 0.1859, 0.82, 0.7783], ["O", 0.0046, 0.4991, 0.597], ["O", 0.6784, 0.8342, 0.9657], ["O", 0.3115, 0.1773, 0.9691], ["O", 0.3187, 0.3727, 0.8358], ["Sr", 0.565, 0.177, 0.6243], ["O", 0.3481, 0.7307, 0.663], ["O", 0.6061, 0.2739, 0.9675], ["O", 0.0078, 0.4071, 0.6681], ["O", 0.3454, 0.1613, 0.9099], ["Tb", 0.3124, 0.3722, 0.7415], ["Tb", 0.6771, 0.0169, 0.9395], ["Sr", 0.7831, 0.9463, 0.6263], ["Sr", 0.4579, 0.5277, 0.6134], ["O", 0.8088, 0.1552, 0.5978], ["O", 0.4584, 0.3113, 0.7174], ["Sr", 0.7437, 0.1726, 0.8173], ["Tb", 0.6787, 0.0547, 0.7527], ["Tb", 0.5695, 0.5158, 0.6859], ["Sr", 0.5665, 0.1719, 0.6899], ["Tb", 0.3294, 0.803, 0.6198], ["Sr", 0.2039, 0.6767, 0.9371], ["Sr", 0.531, 0.1369, 0.8823], ["Tb", 0.3933, 0.0663, 0.9466], ["O", 0.8017, 0.6257, 0.725], ["O", 0.0119, 0.0291, 0.9647], ["O", 0.4037, 0.1129, 0.8395], ["O", 0.167, 0.8245, 0.5966], ["O", 0.5133, 0.9826, 0.9687], ["O", 0.6717, 0.5609, 0.7855], ["Sr", 0.3907, 0.9023, 0.8177], ["O", 0.8303, 0.1817, 0.9664], ["O", 0.1328, 0.6106, 0.7134], ["O", 0.7392, 0.9307, 0.7211], ["O", 0.1729, 0.358, 0.967], ["O", 0.353, 0.1688, 0.5964], ["O", 0.6905, 0.4155, 0.6685], ["Sr", 0.8078, 0.3943, 0.9423], ["O", 0.3745, 0.4405, 0.6607], ["O", 0.4491, 0.9445, 0.7202], ["O", 0.0882, 0.201, 0.8971], ["Sr", 0.4589, 0.2984, 0.8079], ["O", 0.1563, 0.3033, 0.7098], ["Tb", 0.2303, 0.5124, 0.6852], ["Sr", 0.8908, 0.8413, 0.6902], ["Sr", 0.2419, 0.1633, 0.8673], ["O", 0.3273, 0.6465, 0.5944], ["O", 0.9875, 0.02, 0.5954], ["Sr", 0.4605, 0.6165, 0.8121], ["O", 0.3491, 0.5984, 0.9064], ["O", 0.2143, 0.3482, 0.5953], ["O", 0.6855, 0.846, 0.9085], ["O", 0.9694, 0.2822, 0.8407], ["O", 0.1913, 0.8607, 0.9635], ["O", 0.5681, 0.1644, 0.7781], ["Sr", 0.6652, 0.3845, 0.7494], ["Sr", 0.6328, 0.7143, 0.7506], ["O", 0.8605, 0.1413, 0.78], ["Sr", 0.2999, 0.7039, 0.7518], ["Sr", 0.0212, 0.3159, 0.6215], ["O", 0.6704, 0.3702, 0.5958]]}, "definitions": "The barrier for holes is the channel's valence edge less the insulator's, and that for electrons is the insulator's conduction edge less the channel's. By our own rule, the glass's valence edge passes over one filled level for every 20 anions, which in oxides usually puts it 0.2 to 0.7 eV under the highest, and with nitrogen can put it further. Its conduction edge passes over up to as many empty levels that are spread over fewer than ten atoms.", "run_times": ["r²SCAN and HSE06 on the channel's crystal in our DFT code (8 atoms): 8 s on 16 vCPUs (Intel Xeon).", "melt, quench and vibrations of the glass with PET-MAD, 6 runs (99 atoms): 1,376 to 3,976 s each on 4 vCPUs (AMD EPYC).", "r²SCAN relaxation of the glass in our DFT code, 6 runs (99 atoms): 229 to 599 s each on 16 vCPUs (Intel Xeon).", "levels of the glass in our DFT code, once with HSE06 and twice with dielectric-dependent PBE0, 6 runs (99 atoms): 344 to 666 s each on 16 vCPUs (Intel Xeon).", "melt and quench of the insulator on the channel with PET-MAD, 10 runs (266 atoms): 1,150 to 1,817 s each on 16 vCPUs (AMD EPYC).", "r²SCAN relaxation of the stack in our DFT code, 10 runs (362 atoms): 271 to 878 s each on 16 vCPUs (Intel Xeon)."]}